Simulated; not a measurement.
{"formula": "RbNaHfF6", "space_group": "P-31c", "property": "band gap", "method": {"name": "HSE06, without phonons or spin–orbit coupling, but for the values that name the coupling", "program": "dft"}, "notes": ["The change that spin–orbit coupling makes to the gap is from HSE06 made self-consistent with it."], "values": {"band_gap_eV": 9.24, "gap_type": "direct", "valence_top_at": "Γ", "conduction_bottom_at": "Γ", "least_direct_gap_eV": 9.24, "band_gap_with_spin_orbit_eV": 9.23, "least_direct_gap_with_spin_orbit_eV": 9.23}, "structure": {"cell": {"a": 5.827, "c": 11.611}, "sites": [["Rb", "2b", 0, 0, 0], ["Na", "2c", "1/3", "2/3", 0.25], ["Hf", "2d", "2/3", "1/3", 0.25], ["F", "12i", 0.0366, 0.3964, 0.6528]], "relaxed_in": "r²SCAN", "starting_structure": "a calculated one from the Alexandria database"}, "ground_state": {"method": "r²SCAN", "program": "dft", "energy_above_hull_meV_per_atom": 28, "band_gap_eV": 7.96, "band_gap_with_spin_orbit_eV": 7.95, "magnetic_order": "none"}, "notes_on_the_results": {"on_the_method": {"known_error": "In our tests on 19 halides to which it gave over 6 eV, HSE06 was 2 eV narrower than the measured gap on average."}}, "run_times": {"this_property": ["HSE06 single point with band energies (18 atoms, 32 k-points, bands at 2 k-points): 30 s on 16 vCPUs (AMD EPYC).", "HSE06 single point (18 atoms, 12 k-points): 9 s on 16 vCPUs (AMD EPYC).", "HSE06+SOC single point (18 atoms, 12 k-points): 37 s on 16 vCPUs (AMD EPYC).", "Together these used 20 vCPU-minutes."]}}